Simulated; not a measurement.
{"formula": "WMoCr", "space_group": "Amm2", "property": "electric field gradients and quadrupole couplings", "method": {"name": "r²SCAN", "program": "dft", "known_error": "In our tests on 74 crystals, none a known magnet or with a U, 83 quadrupole couplings lay typically 10% from the measured ones, but small ones can be far off, and in four salts with nearly degenerate d orbitals Fe's Mössbauer splittings were mostly 1.6 to 3 times too large."}, "notes": ["The gradients are for atoms at rest. Vzz is the tensor's principal value of largest size. A coupling is the size of eQVzz/h, for the isotope's tabulated quadrupole moment Q (Stone, IAEA, INDC(NDS)-0833, 2021). A site's number counts its element's sites in the structure's order.", "Spin–orbit coupling is left out, which can move the gradients at and beside W. In our tests it moved some heavy elements' by next to nothing, and Bi's in Bi₂Se₃ by over half.", "We haven't compared a gradient at W1 and W2 with measurement, so the known error doesn't cover it.", "The gradients are those of the magnetic state, whose order, uneven filling of the orbitals or slight distortion can give a site a gradient or an asymmetry that the structure's symmetry forbids. Where it makes a site's atoms differ, the largest is given. An NQR line leaves out the hyperfine field of that order, which would split it.", "The remaining notes are on the crystal's structure and ground state.", "r²SCAN puts the magnetic metals Cr, Fe and Co too low in energy beside many of their compounds, so one that has been made can seem unstable, most of all where that element is among its competing phases."], "caution": "Some of these results are doubtful; see the notes after them.", "structure": {"cell": {"a": 4.354, "b": 3.071, "c": 12.963}, "sites": [["W", "2a", 0, 0, 0], ["W", "2b", 0.5, 0, 0.1692], ["Mo", "2a", 0, 0, 0.3284], ["Mo", "2b", 0.5, 0, 0.4983], ["Cr", "2a", 0, 0, 0.6676], ["Cr", "2b", 0.5, 0, 0.8302]], "relaxed_in": "r²SCAN", "starting_structure": "a calculated one from the Alexandria database"}, "values": {"sites": {"W1": {"Vzz_1e21_V_per_m2": -2.73, "asymmetry": 0.14}, "W2": {"Vzz_1e21_V_per_m2": -2.13, "asymmetry": 0.88}, "Mo1": {"Vzz_1e21_V_per_m2": -1.5, "asymmetry": 0.36, "isotope": "95Mo", "quadrupole_coupling_size_MHz": 0.796, "highest_NQR_line_MHz": 0.233}, "Mo2": {"Vzz_1e21_V_per_m2": 1.31, "asymmetry": 0.76, "isotope": "95Mo", "quadrupole_coupling_size_MHz": 0.699, "highest_NQR_line_MHz": 0.192}, "Cr1": {"Vzz_1e21_V_per_m2": -1.04, "asymmetry": 0.24, "Vzz_axis": "along a", "isotope": "53Cr", "quadrupole_coupling_size_MHz": 3.78, "highest_NQR_line_MHz": 1.91}, "Cr2": {"Vzz_1e21_V_per_m2": 0.54, "asymmetry": 0.08, "Vzz_axis": "along b", "isotope": "53Cr", "quadrupole_coupling_size_MHz": 1.95, "highest_NQR_line_MHz": 0.974}}}, "ground_state": {"method": "r²SCAN", "program": "dft", "energy_above_hull_meV_per_atom": 152, "magnetic_order": "antiferromagnetic"}, "notes_on_the_results": {"notes": ["At Cr2, a coarser mesh of k-points changes the gradient by 5%.", "By Löwdin's projections, Cr1's d orbitals hold 5.20 electrons, and dxy + dx²−y² − (dxz + dyz)/2 − dz² is −0.04, with z along the axis of Vzz; Cr2's d orbitals hold 5.16 electrons, and dxy + dx²−y² − (dxz + dyz)/2 − dz² is +0.01, with z along the axis of Vzz. These counts move charge from anions to cations, so they compare only between sites with like neighbours, and to about 0.03 electron. A positive imbalance makes Vzz more positive, but uneven p orbitals, which aren't counted, often outweigh it.", "At W1, W2, Mo1 and Mo2, a coarser mesh of k-points may change the gradient by up to a quarter, or by 0.04 × 10²¹ V/m² where it is small.", "Where the asymmetry is near 1, Vzz's sign and axis say little.", "The remaining notes are on the crystal's structure and ground state.", "DFT often gives a metal weak moments that the real one lacks, so this one's may not be real."]}, "run_times": {"this_property": ["r²SCAN single point with electric field gradients, 2 runs (12 atoms, spin-polarised): 82 s (528 k-points) and 2.5 min (1,088 k-points) on 16 vCPUs (Intel Xeon).", "r²SCAN single point (12 atoms, 560 k-points, spin-polarised): 1.7 min on 16 vCPUs (Intel Xeon).", "Together these used 89 vCPU-minutes."]}}